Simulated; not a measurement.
{"formula": "Cu2Ga2Se3S", "space_group": "C2", "property": "Seebeck coefficient against doping and temperature", "of": {"carriers": "electrons"}, "method": {"name": "Boltzmann equation at a constant relaxation time, on HSE06's bands with spin–orbit coupling, as our own script fitted them to its levels and r²SCAN's", "program": "The DFT code and BoltzTraP2 26.3.1", "known_error": "In our tests on 16 doped crystals with gaps under 1 eV in r²SCAN, it missed 66 measured coefficients by 20 μV/K in the median, and nine in ten by under 70."}, "notes": ["BoltzTraP2 interpolated the bands from 359 k-points that symmetry leaves distinct, and misses further points near the edges by about 1 meV.", "Each mass is that of one parabolic band with as many electrons and the same conductivity or Seebeck coefficient.", "The values without an axis are for grains of all orientations side by side. In so low a symmetry the axes are the conductivity's principal ones, which are found anew at each doping and temperature.", "While one sign of carrier conducts, the coefficient depends on how the relaxation time changes with energy, and not on its length. The second set of values has scattering in proportion to the density of states, which in doped crystals missed measurements by more, nearly always falling short, and sometimes had the wrong sign.", "The highest power factor is sought among the dopings of 10¹⁷ to 10²¹ per cm³ that give the coefficient the carriers' own sign, and leave the Fermi level within 0.5 eV of the gap.", "Doping only moves the Fermi level in the static crystal's bands, which is crude at 10²¹ per cm³. Phonon drag and polarons are left out, and whether the crystal can be so doped or so heated isn't calculated.", "The remaining notes are on the crystal's structure and ground state.", "r²SCAN puts Cu's and Ag's filled d levels too high, so such a compound's gap is typically 0.6 to 1.1 eV too narrow, and can close."], "caution": "Some of these results are doubtful; see the notes after them.", "structure": {"cell": {"a": 12.236, "b": 5.542, "c": 5.526, "beta": 116.53}, "sites": [["Cu", "4c", 0.1177, 0, 0.8518], ["Ga", "4c", 0.1232, 0.4804, 0.3787], ["Se", "2a", 0, 0.7396, 0], ["Se", "4c", 0.2502, 0.735, 0.7568], ["S", "2b", 0, 0.2409, 0.5]], "relaxed_in": "r²SCAN", "starting_structure": "a calculated one from the Open Quantum Materials Database"}, "values": {"net_doping_per_cm3": [1e+18, 1e+19, 1e+20, 1e+21], "seebeck_coefficient_microvolt_per_K": {"300 K": [-241, -87, -24, null], "600 K": [-332, -153, -48, null], "900 K": [-389, -202, -74, null]}, "seebeck_coefficient_with_scattering_by_density_of_states_microvolt_per_K": {"300 K": [-192, -51, -3, null], "600 K": [-275, -101, -9, null], "900 K": [-326, -141, -17, null]}, "seebeck_coefficient_by_axis_microvolt_per_K": {"best conducting": {"300 K": [-242, -87, -24, null], "600 K": [-332, -154, -49, null], "900 K": [-390, -203, -74, null]}, "second": {"300 K": [-241, -86, -24, null], "600 K": [-332, -152, -48, null], "900 K": [-388, -202, -74, null]}, "third": {"300 K": [-241, -87, -24, null], "600 K": [-332, -153, -47, null], "900 K": [-390, -203, -72, null]}}, "conductivity_over_relaxation_time_1e18_per_ohm_m_s": {"300 K": [0.19, 1.8, 12, null], "600 K": [0.18, 1.7, 12, null], "900 K": [0.16, 1.5, 11, null]}, "conductivity_over_relaxation_time_by_axis_1e18_per_ohm_m_s": {"best conducting": {"300 K": [0.2, 1.8, 12, null], "600 K": [0.18, 1.7, 12, null], "900 K": [0.17, 1.6, 12, null]}, "second": {"300 K": [0.19, 1.7, 12, null], "600 K": [0.17, 1.6, 11, null], "900 K": [0.16, 1.5, 11, null]}, "third": {"300 K": [0.19, 1.7, 12, null], "600 K": [0.17, 1.6, 11, null], "900 K": [0.16, 1.5, 11, null]}}, "undoped_seebeck_coefficient_microvolt_per_K": {"900 K": -550}, "undoped_seebeck_coefficient_with_scattering_by_density_of_states_microvolt_per_K": {"900 K": -843}, "undoped_seebeck_coefficient_by_axis_microvolt_per_K": {"best conducting": {"900 K": -500}, "second": {"900 K": -592}, "third": {"900 K": -559}}, "undoped_conductivity_over_relaxation_time_1e18_per_ohm_m_s": {"900 K": 0.00039}, "undoped_conductivity_over_relaxation_time_by_axis_1e18_per_ohm_m_s": {"best conducting": {"900 K": 0.0004}, "second": {"900 K": 0.00039}, "third": {"900 K": 0.00037}}, "undoped_carriers_of_each_sign_per_cm3": {"900 K": 2000000000000000.0}, "fermi_level_above_the_conduction_band_bottom_eV": {"300 K": [0.0, 0.11, 0.43, null], "600 K": [-0.07, 0.09, 0.42, null], "900 K": [-0.16, 0.05, 0.41, null]}, "conductivity_mass_in_electron_masses": {"300 K": [0.15, 0.16, 0.24, null], "600 K": [0.16, 0.17, 0.24, null], "900 K": [0.17, 0.18, 0.25, null]}, "seebeck_mass_in_electron_masses": {"300 K": [0.14, 0.14, 0.17, null], "600 K": [0.14, 0.15, 0.17, null], "900 K": [0.15, 0.15, 0.18, null]}, "highest_power_factor_over_relaxation_time_1e10_W_per_m_K2_s": {"300 K": 1.4, "600 K": 3.9, "900 K": 7.0}, "doping_at_that_power_factor_per_cm3": {"300 K": 4e+18, "600 K": 1e+19, "900 K": 3e+19}, "seebeck_coefficient_at_that_power_factor_microvolt_per_K": {"300 K": -132, "600 K": -136, "900 K": -137}, "gap_of_these_bands_eV": 1.51}, "ground_state": {"method": "r²SCAN", "program": "dft", "energy_above_hull_meV_per_atom": 4, "magnetic_order": "none"}, "notes_on_the_results": {"notes": ["The bands are r²SCAN's, corrected by a fit to HSE06's own levels at 39 k-points. Near the edges the fit misses a point that is left out of it by about 5 meV, on average.", "The bands have a gap of 1.51 eV, against a gap of 0.72 eV in r²SCAN with spin–orbit coupling.", "Within 0.3 eV of their bottom, the conduction bands have minima at Γ (one valley). Near the valence band's top the fit misses one of HSE06's own levels by 25 meV.", "The undoped values hang on the gap, and the coefficient above all on the assumption that electrons and holes have the same relaxation time. At 900 K they hold only for a perfect crystal, since a real one's defects can outnumber so few carriers. At 900 K the coefficient can be tens of μV/K off, since the sums count no state over 18 kT from the Fermi level. At 300 and 600 K the gap is too wide for the sums to give them.", "A null Seebeck coefficient at one doping is where the Fermi level would lie over 0.5 eV beyond the gap, which wasn't calculated."]}, "run_times": {"this_property": ["r²SCAN+SOC single point with band energies, 8 runs (8 atoms, 135 k-points): from 20 s (bands at 14 k-points) to 44 s (bands at 96 k-points) on 16 vCPUs (AMD EPYC), summing to 4.1 min.", "Gaussian-process model of a hybrid's correction to the bands, 3 runs: 1 to 2 s each on 4 vCPUs (AMD EPYC), summing to 5 s.", "HSE06+SOC single point with band energies, 2 runs (8 atoms, 24 k-points, light settings): 2.2 min (bands at 12 k-points) and 3.4 min (bands at 18 k-points) on 16 vCPUs (AMD EPYC).", "BoltzTraP2, band interpolation and Boltzmann transport (8 atoms, 12 bands, 359 irreducible k-points): 31 s on 4 vCPUs (AMD EPYC).", "BoltzTraP2, band interpolation and search for valleys (8 atoms, 12 bands, 359 irreducible k-points): 27 s on 4 vCPUs (AMD EPYC).", "Together these used 2.6 vCPU-hours."]}}